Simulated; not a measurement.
{"formula": "Co2MnTe6", "space_group": "C2/m", "property": "Bader charges", "method": {"name": "r²SCAN+rVV10, with Bader's analysis of the density", "program": "our DFT code", "known_error": "In our tests on over 100 crystals, our DFT code's and VASP's mean charges of an element differed by 0.01 e in the median, and by about 0.3 e at most, in perchlorates, where our DFT code's match a calculation with all the electrons."}, "notes": ["Sites are numbered by element in the order of the structure's list, and are given only where an element's atoms differ by 0.05 e or more.", "A Bader charge is not an oxidation state: in a salt it's usually smaller, and in an alloy it also counts how the atoms share the space.", "Our own script averages the atoms' charges, and gives any maximum of the density on a bond between two like atoms of a non-metal or metalloid to those atoms.", "Electrons between the atoms, as in an electride, count as an atom's unless the density has a maximum there.", "The values leave out spin–orbit coupling.", "The remaining notes are on the crystal's structure and ground state.", "r²SCAN+rVV10 can give a metal moments that are too large, or that the real one lacks, and can choose the wrong order."], "caution": "The crystal's structure or ground state is in some doubt; see the notes after the results.", "values": {"mean_charges_e": {"Co": 0.13, "Mn": 0.78, "Te": -0.17}, "charges_of_unlike_sites_e": {"Te1": -0.18, "Te2": -0.04, "Te3": -0.3}, "mean_basin_volumes_Å3": {"Co": 11.9, "Mn": 11.9, "Te": 30.8}}, "structure": {"cell": {"a": 12.409, "b": 3.74, "c": 10.569, "beta": 115.77}, "sites": [["Co", "4i", 0.3373, 0, 0.6696], ["Mn", "2a", 0, 0, 0], ["Te", "4i", 0.0088, 0, 0.2577], ["Te", "4i", 0.3175, 0, 0.4205], ["Te", "4i", 0.3309, 0, 0.9069]], "relaxed_in": "r²SCAN+rVV10", "starting_structure": "a calculated one from the Alexandria database"}, "ground_state": {"method": "r²SCAN+rVV10", "program": "our DFT code", "energy_above_hull_meV_per_atom": 44, "magnetic_order": "ferromagnetic", "kind_of_order_is_decided_in_this_method": false}, "notes_on_the_results": {"notes": ["The remaining notes are on the crystal's structure and ground state.", "Started from a learned potential's guess instead, DFT relaxes the crystal into another form, with space group C2/m and 23.81 Å³ per atom, which is 14 meV per atom lower, and which the energy above the hull doesn't count.", "The magnetic order is undecided, since the lowest states are too close to rank with confidence."]}, "run_times": {"this_property": ["Our DFT code, r²SCAN+rVV10 single point with Bader charges (9 atoms, 640 k-points, spin-polarised): 1.8 min on 16 vCPUs (AMD EPYC)."]}}